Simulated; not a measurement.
{"formula": "LaCd", "space_group": "Pm-3m", "property": "surface energy and work function", "of": {"face": "(1 0 0)", "terminations": ["La, with Cd at 1.96 Å beneath it as cut", "Cd, with La at 1.96 Å beneath it as cut"]}, "method": {"name": "r²SCAN on a slab", "program": "dft", "known_error": "In our r²SCAN tests on four faces of Fe and Ni, work functions were 0.25 to 1.0 eV too low, and Fe's mean surface energy matched measurement; other magnets' are untested."}, "notes": ["The slab was started in the crystal's magnetic order, and no other was tried at the face.", "The surface stress is rough: in our test on one face of a metal, it went from 0.8 to 1.9 N/m with the mesh and the thickness.", "The cut breaks 25.9 La–Cd (3.40 Å) and 6.5 La–La (3.93 Å) bonds per nm², for the two new faces together.", "The slab's two sides differ, so its energy and stress are their means, and any pair of numbers is in the order of the terminations.", "The slab is bare and stoichiometric. A learned potential (PET-OMat) chose its cut and starting positions, from which r²SCAN relaxed it, with its middle held. A reconstruction may have been missed, and no other thickness was tried."], "caution": "The crystal's structure or ground state is in some doubt; see the notes after the results.", "structure": {"cell": {"a": 3.93}, "sites": [["La", "1a", 0, 0, 0], ["Cd", "1b", 0.5, 0.5, 0.5]], "relaxed_in": "r²SCAN", "starting_structure": "a measured one from the Crystallography Open Database", "slab": {"atoms": 8, "thickness_A": 15.7, "surface_cell": {"a": 3.93, "b": 3.93, "gamma": 90.0}}}, "values": {"mean_surface_energy_J_per_m2": 0.97, "work_function_eV": [2.9, 3.91], "mean_tensile_surface_stress_averaged_over_directions_N_per_m": 0.8, "outer_atoms_move_out_from_slab_middle_A": [{"La": -0.15}, {"Cd": -0.01}]}, "ground_state": {"method": "r²SCAN", "program": "dft", "energy_above_hull_meV_per_atom": 0, "magnetic_order": "ferromagnetic"}, "notes_on_the_results": {"notes": ["Another cut of this face gives 1.0 J/m².", "The remaining notes are on the crystal's structure and ground state.", "DFT often gives a metal weak moments that the real one lacks, so this one's may not be real."]}, "run_times": {"this_property": ["The learned potential PET-OMat, first guess at the structure, which DFT may not use (2 atoms): 10 s on 4 vCPUs (AMD EPYC).", "The learned potential PET-OMat, screening and relaxations of candidate slabs, 3 runs (at most 96 atoms): from 25 s (1 face) to 40 s (8 faces) on 16 vCPUs (AMD EPYC), summing to 97 s.", "r²SCAN relaxation in a fixed cell, 5 runs (spin-polarised, cell with vacuum): from 24 s (8 atoms, 100 k-points, 3 steps) to 2.2 min (28 atoms, 28 k-points, 4 steps) on 16 vCPUs (AMD EPYC), summing to 4.6 min.", "r²SCAN single point, 4 runs (spin-polarised, cell with vacuum): from 41 s (14 atoms, 100 k-points) to 3.5 min (28 atoms, 60 k-points) on 16 vCPUs (AMD EPYC), summing to 6.2 min.", "r²SCAN single point, 6 runs (spin-polarised): from 20 s (2 atoms, 3,332 k-points) to 2.4 min (4 atoms, 1,740 k-points) on 4 vCPUs (AMD EPYC), summing to 6.8 min.", "Together these used 3.8 vCPU-hours.", "These runs were for 5 cuts of its faces together."]}}